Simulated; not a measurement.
{"formula": "Rb2Hg2SnTe4", "space_group": "C2/m", "property": "point defect", "of": {"defect": "Sn vacancy"}, "method": {"name": "r²SCAN+rVV10 supercell at one k-point, searched from several starting structures in PBEsol, corrected for its size, and set against HSE06's band edges", "program": "VASP 6.6.1, with our DFT code for the band edges and the permittivity, and pydefect 0.10.1 for the correction", "known_error": "This sort of defect wasn't checked systematically, but donors' levels deeper than 0.1 eV were 0.4 eV from measured ones on average, and anion vacancies' 0.6 eV, and localised holes were up to 0.8 eV too deep; formation energies were 0.5 eV off for Schottky and Frenkel pairs, nearly all in halides, and a like calculation of neutral oxygen vacancies was 0.8 eV off."}, "notes": ["Charges from +2 to −2 were calculated, in a supercell of 54 atoms whose images lie 12.1 Å apart. There, at one mean-value k-point, away from Γ, VASP relaxed 22 defect structures with PBEsol, and then, with r²SCAN+rVV10, the best at each charge that the defect held. A relaxation stops, often at its first step in the second functional, once it is predicted to gain under 4 meV more in the first or 8 meV in the second, and that gain is counted. One that runs out of steps may have up to 50 meV left. The size correction (after Kumagai and Oba) uses a static permittivity of 11 to 76 by axis.", "Only the nearest neighbours are listed, so longer bonds may be left out."], "caution": "Some of these results are doubtful; see the notes after them.", "structure": {"cell": {"a": 17.044, "b": 4.646, "c": 8.559, "beta": 109.46}, "sites": [["Rb", "4i", 0.1297, 0, 0.5712], ["Hg", "4i", 0.334, 0, 0.0225], ["Sn", "2a", 0, 0, 0], ["Te", "4i", 0.2006, 0, 0.1894], ["Te", "4i", 0.4922, 0, 0.2533]], "relaxed_in": "r²SCAN+rVV10", "starting_structure": "a calculated one from the Alexandria database"}, "values": {"host_band_gap_eV": 0.75, "stable_charges": [0, -1, -2], "further_charges_may_be_stable": true, "transition_levels": [{"charges": "0/-1", "above_valence_band_eV": null, "below_conduction_band_eV": null}, {"charges": "-1/-2", "above_valence_band_eV": 0.09, "below_conduction_band_eV": 0.66}], "formation_energy_with_fermi_level_at_valence_band_top_eV": {"0": null, "-1": 0.57, "-2": 0.66}, "formation_energy_with_fermi_level_in_mid_gap_eV": -0.09, "growth_for_these_energies": {"favours_the_defect": "most", "chemical_potentials_from_elements_at_0_K_eV": {"Sn": -0.23}, "in_equilibrium_with": ["the phases into which the crystal would decompose, in its place", "elemental Hg", "solid Rb₂HgSnTe₄ from the Materials Project", "solid Rb₂Hg₃Te₄ from the Materials Project"]}, "opposite_growth": {"chemical_potentials_from_elements_at_0_K_eV": {"Sn": -0.13}, "in_equilibrium_with": ["the phases into which the crystal would decompose, in its place", "elemental Hg", "solid Rb₂HgSnTe₄ from the Materials Project", "solid SnTe from the Materials Project", "solid Rb₃SnTe₃ (structure by analogy)"], "adds_to_formation_energy_eV": 0.11}, "unpaired_electrons": {"-1": 1, "-2": 0}}, "ground_state": {"method": "r²SCAN+rVV10", "program": "our DFT code", "energy_above_hull_meV_per_atom": 28, "magnetic_order": "none"}, "notes_on_the_results": {"notes": ["Aligned by the mean electrostatic potential, HSE06's valence-band top lies 0.16 eV below r²SCAN+rVV10's, and its conduction-band bottom 0.25 eV above r²SCAN+rVV10's, whose gap is 0.34 eV with the supercell's settings. These values leave out spin–orbit coupling, which hardly changes the ground state's gap. Unless it is said below, a deep level stays put while those edges move, so its depth changes by that edge's shift.", "The level (0/−1) isn't given: a further hole may well be held like the one before it, but this method can't show how deeply. At the level (−1/−2) the hole is localised on a single Sn (one with 6 Te neighbours). Its energy is taken from the orbital that it empties, in the distorted cell with that orbital filled, since r²SCAN would spread it out, and moves with the valence-band top from r²SCAN to HSE06. In our tests holes that spread this far over their neighbours came out 0.2 to 0.3 eV too deep in a cell of the usual size. So this acceptor may really be shallow. It isn't known whether the defect can turn positive.", "At a charge of −2, one Hg atom nearby moves 1.7 Å towards the site, and then has 4 Te at 2.75 to 3.08 Å, while 3 other Hg atoms move 1.6 to 1.7 Å. At a charge of −1 the defect has the localised hole. 26% of its orbital is on one Sn, with 45% in all on five Te nearby. The Sn's 6 bonds to Te, of 3.16 to 3.27 Å, shorten by between 0.10 and 0.13 Å.", "At a charge of 0 it or the atoms near it can rearrange, but the best such structure that was found misses being stable by 0.25 eV where it comes nearest: one Hg atom nearby moves 1.7 Å towards the site, and then has 4 Te at 2.72 to 3.20 Å, while one other Hg atom moves 1.6 Å towards the site, and two Te have formed a bond of 2.79 Å.", "These energies put the crystal 28 meV per atom above its competing phases of other formulas, which is within the functional's error, so it is taken as level with them, which narrows the chemical potentials' range or fixes them.", "At a charge of 0 at least one starting structure didn't settle, or rearranged the whole cell, and is left out. At a charge of 0 or above, the vacancy's holes can bond the anions around it in many ways. So further starting structures brought those anions together, or moved one towards the empty site. The most promising new structures, if any, were also relaxed in r²SCAN+rVV10, and count where it finds them clearly lower. A still lower one isn't ruled out.", "These further numbers aren't settled. The distortion that traps the hole costs 0.40 eV, so that its light would peak at 0.25 eV.", "These numbers aren't settled, and are only for information. With the Fermi level at the valence-band top, the formation energy came out at 0.56 eV or less at a charge of 0. A bound isn't a run's energy, but that of the next charge with a weakly bound carrier added.", "With the Fermi level at the valence-band top, the formation energy is 0.85 eV at a charge of +2. By these runs that charge is never stable, and in a larger cell the defect may not keep it.", "With the Fermi level less than 0.42 eV below the conduction-band bottom its energy is below zero, so it would form until it had pushed the Fermi level back.", "The remaining notes are on the crystal's structure and ground state.", "In r²SCAN+rVV10, a gap as narrow as this crystal's is often half the real one, or less."]}, "run_times": {"this_property": ["Our DFT code, r²SCAN single point, 2 runs (9 atoms): 14 s (36 k-points) and 34 s (135 k-points) on 4 vCPUs (Intel Xeon).", "Our DFT code, r²SCAN single point with band energies, 2 runs (9 atoms, 80 k-points): 13 s (bands at 63 k-points) and 17 s (bands at 142 k-points) on 16 vCPUs (Intel Xeon).", "Our DFT code, r²SCAN single point with band energies, 2 runs (9 atoms, 80 k-points): 36 s (bands at 4 k-points) and 46 s (bands at 30 k-points) on 4 vCPUs (Intel Xeon).", "Our DFT code, HSE06 single point with band energies (9 atoms, 72 k-points, bands at 7 k-points): 3.4 min on 32 vCPUs (Intel Xeon).", "Our DFT code, r²SCAN DFPT Γ-point phonons, permittivity and Born charges with their ground state (9 atoms, 80 k-points, 640-point k-mesh for the density and further k-points of its own for the field's response): 5.3 min on 16 vCPUs (Intel Xeon).", "Our DFT code, r²SCAN DFPT Γ-point phonons with their ground state (9 atoms, 288 k-points): 3.2 min on 16 vCPUs (Intel Xeon).", "pydefect, finite-size charge corrections, 22 runs: 2 to 9 s each on 4 vCPUs (AMD EPYC), summing to 75 s.", "Its runs, timed or not, include those on the perfect crystal, and any on an element, but not those behind its hull of competing phases."]}}